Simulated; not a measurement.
{"material": "amorphous Ge₂₂Te₅₅Se₂₃", "family": "selector and phase-change alloys", "design": {"base": "Te", "second": "Se", "second_percent": 23, "third": "Ge", "third_percent": 22, "fourth": null, "fourth_percent": 0}, "nominal_atomic_percent": {"Ge": 22.0, "Se": 23.0, "Te": 55.0}, "method": "One cell of this glass, which learned potentials quenched from the melt and DFT then relaxed. One cell's values scatter about the glass's. The melts were cooled under a load, which was chosen to bring six trial glasses near their measured densities. So fast a quench leaves more disorder than a real glass has, and the composition may really crystallise or unmix. VASP then calculated the cells in r²SCAN+rVV10 at one k-point, without spin. A cell counts as relaxed if no force is over 0.15 eV/Å. A learned potential proposes how the ions follow a strain or a field, and directions in which it slides are pinned. That can leave one cell's modulus a fifth too high. The moduli are Voigt's averages, an upper bound. Neighbours are counted within 0.4 Å of the sum of their covalent radii but not across four-membered rings, and their means are over the atoms. The mean bond length averages each kind of bond's median. The formation energy is from the elements' crystals and molecules, whose runs had their own cutoff and k-meshes, with no correction. The electrons' responses are plain r²SCAN's. The spectrum is of independent electrons on a finer mesh, with the empty bands raised by HSE06's shift. Tauc's line is fitted where α is 100,000 to 400,000 per cm. The index is at 1550 nm, from that spectrum alone. The index leaves out the defects' absorption, below the Tauc gap or under 0.25 eV in r²SCAN. A nearly gapless cell's index can be a fifth from the others'.", "check_against_measurements": {"summary": "Against measurements on chalcogenide films and glasses, this method's mean error, and its root-mean-square error in a change, were: density 3% low and 4% (32 cases, and 1 with no value); Young's modulus 14% low and 20% (32 cases); index 7% high and 11% (18 cases); dielectric constant κ 4% high and 24% (8 cases, and 2 with no value); Tauc gap 22% low and 29% (27 cases). Over amorphous materials of all sorts, they were 1% high and 2% for 50 bond lengths, and 1% high and 13% for 53 coordination numbers. Between like materials the Tauc gap did no better than predicting no change. There were too few cases to judge dielectric constant κ. No formation energy or thermal conductivity was compared.", "properties": {"density": {"bar": "met", "least_change_taken_as_resolved": "10%"}, "Young's modulus": {"bar": "missed, with an error in a change of 20%, against a bar of 13% and 44% for predicting no change", "least_change_taken_as_resolved": "22%"}, "refractive index": {"bar": "missed, with an error in a change of 11%, against a bar of 3.5% and 22% for predicting no change", "least_change_taken_as_resolved": "13%"}, "mean bond length": {"bar": "missed, with an error in a change of 2.7% among films, against a bar of 2% and 22% for predicting no change", "least_change_taken_as_resolved": "4%"}, "mean coordination number": {"bar": "missed, with an error in a change of 13% (15% among films), against a bar of 10% and 69% for predicting no change", "least_change_taken_as_resolved": "17%"}}, "failed": {"Tauc gap, between like materials": "an error in a change of 29%, against a bar of 9% and 24% for predicting no change"}}, "atoms_in_the_cell": {"Ge": 22, "Se": 23, "Te": 55}, "density_g_per_cm3": 5.08, "youngs_modulus_gpa": 14.531, "mean_coordination": 2.48, "mean_bond_length_angstrom": 2.582, "formation_energy_ev_per_atom": -0.011, "static_dielectric_constant": 16.68, "refractive_index": 3.516, "tauc_gap_ev": 0.853, "bulk_modulus_gpa": 15.029, "shear_modulus_gpa": 5.427, "electronic_dielectric_constant": 10.865, "hse06_gap_between_levels_at_gamma_ev": 1.034, "failures": [], "structure_from_the_learned_potential": {"cubic_cell_side_angstrom": 14.931, "positions_angstrom": {"Ge": [[3.712, 2.707, 5.547], [6.108, 6.255, 8.424], [2.447, 3.105, 0.595], [1.492, 10.704, 6.667], [11.794, 0.902, 14.655], [14.923, 9.184, 11.707], [9.11, 6.546, 12.494], [3.036, 6.221, 1.207], [6.87, 12.845, 14.516], [1.952, 1.123, 2.14], [4.046, 3.246, 9.088], [2.91, 3.157, 11.952], [14.038, 13.485, 5.247], [14.44, 14.037, 1.413], [3.616, 13.406, 8.049], [9.701, 5.711, 8.461], [0.182, 5.408, 11.523], [11.324, 14.63, 7.868], [0.899, 0.224, 5.756], [0.741, 7.971, 9.007], [7.142, 13.028, 7.393], [2.236, 9.113, 3.164]], "Se": [[8.869, 12.874, 5.822], [3.173, 7.929, 14.461], [7.537, 14.732, 9.03], [13.879, 9.467, 9.559], [2.411, 5.421, 12.388], [7.67, 4.478, 8.696], [12.239, 0.129, 5.687], [2.849, 11.222, 8.58], [10.569, 6.511, 10.528], [4.536, 14.164, 10.145], [1.511, 8.291, 6.773], [5.116, 13.456, 6.196], [14.49, 1.249, 2.496], [0.094, 5.693, 9.14], [2.196, 1.672, 13.638], [3.871, 5.463, 8.233], [13.126, 13.896, 14.327], [1.727, 14.833, 7.941], [4.983, 1.888, 7.396], [1.901, 2.555, 9.887], [2.931, 0.592, 4.407], [4.433, 4.44, 0.399], [6.962, 10.996, 8.668]], "Te": [[10.308, 6.918, 2.241], [11.564, 3.899, 7.956], [14.186, 8.006, 0.847], [3.85, 7.082, 3.526], [9.894, 9.731, 10.991], [11.112, 3.83, 5.241], [1.658, 4.273, 5.526], [5.603, 12.823, 1.929], [11.845, 12.407, 10.711], [5.417, 2.995, 11.263], [9.308, 1.398, 8.079], [12.608, 7.531, 6.674], [14.55, 2.466, 6.084], [13.72, 3.186, 11.666], [14.003, 11.634, 7.055], [9.851, 7.617, 6.62], [8.077, 3.983, 4.984], [6.336, 11.093, 12.665], [10.449, 12.196, 7.93], [10.114, 4.656, 13.937], [14.638, 8.501, 3.581], [9.905, 3.063, 11.668], [9.605, 13.473, 2.536], [5.825, 0.962, 2.696], [12.914, 14.885, 9.878], [6.541, 6.497, 12.494], [5.873, 0.067, 13.542], [13.595, 7.168, 12.734], [3.573, 12.479, 11.786], [7.498, 6.909, 1.977], [6.981, 9.402, 0.99], [8.87, 3.967, 2.363], [13.114, 5.877, 4.52], [2.383, 8.594, 10.91], [0.696, 5.02, 1.184], [10.884, 9.587, 2.728], [2.831, 11.239, 4.504], [7.396, 11.077, 3.177], [10.086, 8.706, 13.542], [7.379, 1.546, 0.436], [5.233, 9.613, 7.384], [13.312, 3.038, 14.399], [2.068, 13.755, 0.899], [11.055, 0.975, 2.217], [0.75, 13.063, 11.349], [6.631, 7.447, 6.176], [9.502, 12.696, 14.814], [5.37, 3.682, 3.78], [9.717, 0.671, 13.032], [6.094, 8.087, 10.316], [12.498, 10.302, 0.551], [2.881, 10.106, 0.862], [13.663, 12.189, 3.052], [0.227, 11.245, 13.303], [8.863, 12.227, 11.559]]}}, "structure_relaxed_by_dft": {"cubic_cell_side_angstrom": 15.052, "positions_angstrom": {"Ge": [[3.744, 2.68, 5.659], [6.244, 6.359, 8.542], [2.547, 3.11, 0.66], [1.488, 10.767, 6.728], [12.06, 0.963, 14.585], [14.935, 9.142, 11.744], [9.487, 6.824, 12.656], [2.951, 6.301, 1.294], [6.915, 13.055, 14.508], [2.007, 1.162, 2.213], [4.212, 3.283, 9.124], [3.104, 3.237, 12.094], [14.205, 13.58, 5.343], [14.589, 14.198, 1.466], [3.637, 13.44, 8.127], [9.846, 5.752, 8.599], [0.335, 5.393, 11.549], [11.388, 14.739, 7.9], [0.924, 0.215, 5.824], [0.769, 7.967, 9.018], [7.197, 13.094, 7.333], [2.06, 9.338, 3.107]], "Se": [[8.936, 13.037, 5.749], [2.697, 7.981, 14.636], [7.625, 14.755, 9.02], [13.921, 9.33, 9.537], [2.545, 5.507, 12.47], [7.791, 4.573, 8.893], [12.385, 0.106, 5.721], [2.834, 11.258, 8.654], [10.747, 6.767, 10.574], [4.462, 14.195, 10.276], [1.545, 8.345, 6.787], [5.11, 13.51, 6.229], [14.657, 1.29, 2.552], [0.294, 5.651, 9.16], [2.45, 1.703, 13.792], [4.059, 5.462, 8.154], [13.299, 13.966, 14.506], [1.79, 14.933, 7.997], [5.097, 1.833, 7.451], [2.116, 2.53, 10.038], [2.96, 0.592, 4.482], [4.443, 4.562, 0.506], [6.99, 11.08, 8.649]], "Te": [[9.867, 6.552, 2.688], [11.708, 3.924, 8.197], [13.622, 8.393, 0.948], [3.641, 7.299, 3.593], [9.837, 9.854, 10.759], [10.928, 3.643, 5.545], [1.664, 4.172, 5.852], [5.783, 12.937, 1.844], [11.806, 12.453, 10.637], [5.604, 3.184, 11.308], [9.318, 1.36, 8.066], [12.728, 7.334, 6.548], [14.594, 2.378, 6.242], [14.318, 3.004, 11.636], [14.117, 11.683, 7.12], [9.981, 7.659, 6.752], [7.644, 4.016, 5.198], [6.377, 11.151, 12.826], [10.518, 12.281, 7.88], [10.529, 4.92, 14.07], [14.681, 8.38, 3.493], [10.349, 3.35, 11.775], [9.882, 13.787, 2.352], [5.699, 0.718, 2.394], [13.004, 14.901, 9.924], [6.905, 6.668, 12.643], [6.108, 0.153, 13.325], [13.789, 7.015, 12.783], [3.49, 12.488, 11.883], [7.159, 7.243, 2.39], [7.416, 9.518, 0.918], [8.986, 3.877, 2.776], [12.829, 5.487, 4.493], [2.327, 8.724, 10.951], [0.746, 4.891, 1.343], [10.674, 9.691, 3.557], [2.777, 11.381, 4.551], [8.216, 11.126, 3.091], [10.617, 9.111, 13.334], [7.351, 1.54, 0.292], [5.281, 9.678, 7.375], [13.655, 3.014, 14.344], [2.094, 13.92, 0.994], [11.231, 1.241, 1.971], [0.689, 13.048, 11.383], [6.719, 7.54, 6.257], [9.58, 13.046, 14.71], [5.175, 3.825, 3.819], [9.916, 0.933, 13.038], [6.137, 8.166, 10.473], [11.821, 10.485, 1.152], [2.895, 10.208, 0.828], [13.781, 12.363, 3.129], [14.852, 11.26, 13.248], [8.866, 12.305, 11.591]]}}, "run_times": ["melt and quench on a learned NEP in LAMMPS, and an anneal on PET-MAD-S 1.6, 6 runs (100 atoms): 717 to 1,240 s each on 4 vCPUs (AMD EPYC, Intel Xeon).", "r²SCAN+rVV10 relaxation in VASP, 6 runs (100 atoms): 1,295 to 2,017 s each on 16 vCPUs (AMD EPYC, Intel Xeon).", "r²SCAN response to a field in VASP, 4 runs (100 atoms): 1,516 to 4,209 s each on 16 vCPUs (AMD EPYC, Intel Xeon).", "r²SCAN+rVV10 force constants in VASP, 4 runs (100 atoms): 700 to 1,007 s each on 16 vCPUs (AMD EPYC, Intel Xeon).", "r²SCAN+rVV10 elastic constants in VASP, 6 runs (100 atoms): 1,000 to 2,084 s each on 16 vCPUs (AMD EPYC).", "HSE06 levels in VASP, 4 runs (100 atoms): 172 to 287 s each on 16 vCPUs (AMD EPYC, Intel Xeon).", "r²SCAN optical spectrum in VASP, 4 runs (100 atoms): 640 to 1,107 s each on 16 vCPUs (AMD EPYC, Intel Xeon)."]}